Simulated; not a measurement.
{"formula": "InGaSn5", "space_group": "P4/mmm", "property": "plasma frequency and Fermi velocity", "method": {"name": "r²SCAN", "program": "The DFT code and BoltzTraP2 26.3.1", "known_error": "In our tests on 28 metals, its plasma frequencies missed the measured ones by 13% in the median and were mostly too high, most of all in the magnets Fe and FeSn, at 1.7 and 2.6 times the measured."}, "notes": ["BoltzTraP2 interpolated the bands from 4620 irreducible k-points. The sums over the Fermi surface are at 300 K, without spin–orbit coupling. The plasma frequency is Drude's, unscreened. All electrons are taken to have one mean free path λ, which isn't calculated. Correlations that make electrons heavier are left out.", "The remaining notes are on the crystal's structure and ground state.", "r²SCAN puts grey tin, the reference for Sn, about 0.1 eV per atom too far below white tin, the metal (against the real difference in Mehl et al., arXiv:2010.07168). So a metal's formation energy can be about 0.1 eV too high for each Sn atom, as our fit to measured intermetallics also finds, with a wide scatter. That changes its energy above the hull only where elemental Sn is a competing phase."], "structure": {"cell": {"a": 4.715, "c": 8.438}, "sites": [["In", "1a", 0, 0, 0], ["Ga", "1b", 0, 0, 0.5], ["Sn", "1c", 0.5, 0.5, 0], ["Sn", "4i", 0, 0.5, 0.2874]], "relaxed_in": "r²SCAN", "starting_structure": "a calculated one from the Alexandria database"}, "values": {"plasma_frequency_eV": 7.43, "rms_fermi_velocity_1e5_m_per_s": 11.0, "resistivity_times_mean_free_path_1e-16_ohm_m2": 10.5, "lowest_plasma_frequency_eV": 7.23, "highest_plasma_frequency_eV": 7.81, "resistivity_times_mean_free_path_along_best_axis_1e-16_ohm_m2": 9.47, "resistivity_times_mean_free_path_along_worst_axis_1e-16_ohm_m2": 11.0}, "ground_state": {"method": "r²SCAN", "program": "dft", "energy_above_hull_meV_per_atom": 192, "magnetic_order": "none"}, "notes_on_the_results": {"notes": ["The plasma frequency is 7.23 eV in the ab plane and 7.81 along c, with a root mean square of 7.43. On their own k-mesh, these sums have 0.47 states per eV and atom at the Fermi level.", "The resistivity times λ is 11.0 × 10⁻¹⁶ Ω m² in the ab plane and 9.47 along c, with a harmonic mean of 10.5."]}, "run_times": {"this_property": ["r²SCAN single point with band energies, 2 runs (7 atoms, 294 k-points): 6 s (bands at 50 k-points) and 11 s (bands at 126 k-points) on 4 vCPUs (AMD EPYC).", "r²SCAN single point with band energies, 10 runs (7 atoms, 294 k-points): from 8 s (bands at 288 k-points) to 32 s (bands at 2,310 k-points) on 16 vCPUs (AMD EPYC), summing to 2.8 min.", "BoltzTraP2, band interpolation and Boltzmann transport, 5 runs (7 atoms): from 10 s (4 bands, 50 irreducible k-points) to 27 s (5 bands, 1,785 irreducible k-points) on 4 vCPUs (Intel Xeon), summing to 76 s.", "BoltzTraP2, band interpolation and Boltzmann transport (7 atoms, 5 bands, 4,620 irreducible k-points): 1.8 min on 32 vCPUs (Intel Xeon).", "Together these used 1.8 vCPU-hours."]}}